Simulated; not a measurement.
{"series": "the Si 2p line of Si that is bonded to two O, one Ge and one Si at an interface, from that of the Si₀.₅Ge₀.₅ there, by the stack", "what_changes": "the stack, and the atom's own place and strain", "about": "These values are gathered from the members' own records, and the series may have further members that aren't given here. A pair of members is compared in the methods that have both. The methods disagree on it if two put it in opposite orders, each by more than any stated margin, and it's otherwise too close to tell if one is within that margin. Signs are counted likewise. A percentage is null where the mean size is within the margin. Agreement between methods doesn't show that they're right.", "quantities": [{"quantity": "its shift, in eV", "methods_and_checks": ["XPS binding energies by ΔSCF in VASP 6.6.1, with plane waves to 420 eV and PAW potentials, in the screened hybrid HSE06, the meta-GGA r²SCAN and the GGA PBEsol, each self-consistent. A binding energy is the total energy with one core electron taken from one atom, less the ground state's, with the atoms held. The valence electrons relax about the hole. The hole is spherical and has no spin, and the other core electrons are frozen, so there are no multiplets, spin–orbit splittings, satellites or widths. The structures were relaxed beforehand in our DFT code's HSE06. The runs have the one k-point (¼, ¼, ¼). The electron leaves the cell, and the hole's periodic images are removed by this study's own solution of Komsa and Pasquarello's model, with the layers' calculated optical permittivities. That leaves a lone hole at its nearest interface, with the thick layer on each side going on for ever, and with any layer of under 8.5 Å between them as it is. No layer has free carriers. Each binding energy is calculated as a difference from the same line in a gas, and put on an absolute scale by the measured Si 2p at 107.3 eV in SiH₄ (as given in Ozaki, arXiv:1607.05544, 2016). A shift uses no measured value. The valence edge of Si₀.₅Ge₀.₅ is its bulk's, at the layer's middle in the clean stack, in each functional's own bands, and a crystal's includes spin–orbit coupling. Its distance from this cell's last filled level is our DFT code's, with r²SCAN's for PBEsol. A measurement from the Fermi level is higher by that level's height over the edge. Against measurements, this study's HSE06 values (r²SCAN's at metals) were off on average by 0.32 eV (28.4%) in 55 shifts of atoms at interfaces or defects (with the right sign in 50 of the 51 of 0.3 eV or more), 0.33 eV (12.1%) in 16 shifts between layers (with the right sign in 16 of the 16 of 0.3 eV or more) and 0.42 eV (42% of a typical shift of 1 eV) in 38 lines counted from another element's or from a metal's Fermi level. Our marks are 25% with nine right signs in ten for each of the first two groups, and 0.5 eV for the third. By those, the first misses. Without GeO₂'s values, whose miss led us to change Ge's PAW file, the first group was 0.29 eV (26.6%) off, and the first misses. 49 more measured values have no calculated one. A measured peak's assignment to a bonding is itself often inferred, and some were measured on another shell, as Ga's and Ge's 3d. Of the shifts in the first two groups, Si's 36 were 0.20 eV (10.8%) off. As a test of the frozen core, HSE06's shifts between gas molecules were set against all-electron ΔSCF in PySCF: Si 2p was, on average over 5 shifts, 0.26 eV (12%) too large. Each value is one atom's, in one small model, and atoms of one bonding differ by a few tenths of an eV in a glass. The core is frozen but for the hole."], "members": [{"member": "Si103 in a stack of SiO₂ on relaxed Si₀.₅Ge₀.₅(001), 1.0 Å into the Si₀.₅Ge₀.₅ from interface 1", "HSE06": 1.94, "r²SCAN": 1.97, "PBEsol": 1.74}, {"member": "Si105 in a stack of SiO₂ on strained Si₀.₅Ge₀.₅(001), 0.6 Å into the amorphous SiO₂ from interface 1", "note": "The disorder of so small a cell leaves a built-in field of about 0.5 V/nm in the film, in HSE06, which shifts its levels with depth.", "HSE06": 1.78, "r²SCAN": 1.81, "PBEsol": 1.59}, {"member": "Si6 in a stack of SiO₂ on relaxed Si₀.₅Ge₀.₅(001), 0.9 Å into the Si₀.₅Ge₀.₅ from interface 2", "HSE06": 1.44, "r²SCAN": 1.49, "PBEsol": 1.3}, {"member": "Si90 in a stack of HfO₂/SiO₂ on Si₀.₅Ge₀.₅(001), 0.6 Å into the Si₀.₅Ge₀.₅ from interface 1", "HSE06": 1.52, "r²SCAN": 1.57, "PBEsol": 1.37}], "agreement": {"margin": 0.1, "all methods": {"on_each_member's_sign": {"agree": 4, "disagree": 0}, "on_each_pair's_order": {"agree": 5, "disagree": 0, "too_close_to_tell": 1}}, "r²SCAN against HSE06": {"on_each_member's_sign": {"agree": 4, "disagree": 0}, "on_each_pair's_order": {"agree": 5, "disagree": 0, "too_close_to_tell": 1}, "mean_difference": 0.04, "mean_absolute_difference_as_percent_of_the_mean_size": 2.4, "mean_absolute_difference_in_changes_between_members_as_percent_of_their_mean_size": 4.5}, "PBEsol against HSE06": {"on_each_member's_sign": {"agree": 4, "disagree": 0}, "on_each_pair's_order": {"agree": 5, "disagree": 0, "too_close_to_tell": 1}, "mean_difference": -0.17, "mean_absolute_difference_as_percent_of_the_mean_size": 10.2, "mean_absolute_difference_in_changes_between_members_as_percent_of_their_mean_size": 12.5}}}]}